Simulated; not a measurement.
{"formula": "BPO4", "space_group": "I-4", "property": "relaxed structure and ground state", "method": {"name": "r²SCAN0", "program": "dft", "in_general": "The crystal is relaxed with density functional theory in a plane-wave PAW code, using r²SCAN0, a hybrid of r²SCAN with a quarter of exact exchange, with spin. DFT starts from a learned potential's guess (PET-MAD or PET-OMat) where that lies near the starting structure, and from the starting structure too where the guess goes far. A few collinear magnetic orders are tried wherever a moment survives, and the relaxation keeps the starting symmetry unless such an order lowers it. All this is at 0 K, for perfectly ordered crystals, without zero-point energy, spin–orbit coupling, a Hubbard U or long-range dispersion forces. Here r²SCAN relaxes each crystal first and searches its magnetic orders. r²SCAN0 then relaxes it again on a coarser k-mesh, and its energy is corrected to the usual mesh by the change that r²SCAN shows between the two. In HSE06, where we tested it, that leaves an error of about 2 meV per atom in an insulator, and up to 20 in a metal. Where both functionals give a crystal no moments and a gap of over 0.15 eV, and r²SCAN shows that the coarser mesh displaces its structure, that is corrected in the same way."}, "values": {"volume_Å3_per_atom": 10.4, "density_g_per_cm3": 2.82, "formation_energy_eV_per_atom": -2.555, "band_gap_eV": 10.83, "least_direct_gap_eV": 11.04, "magnetic_order": "none"}, "structure": {"cell": {"a": 4.338, "c": 6.632}, "sites": [["B", "2a", 0, 0, 0], ["P", "2c", 0, 0.5, 0.25], ["O", "8g", 0.1359, 0.2417, 0.1232]], "relaxed_in": "r²SCAN0", "starting_structure": "a measured one from the Crystallography Open Database", "before_relaxation": {"space_group": "I-4", "cell": {"a": 4.332, "c": 6.64}, "sites": [["B", "2a", 0, 0, 0], ["P", "2c", 0, 0.5, 0.25], ["O", "8g", 0.138, 0.24, 0.119]]}}, "measured": ["Measured at an unlisted temperature: a = 4.332 Å and c = 6.640 Å (Zeitschrift für Physikalische Chemie, Abteilung B: Chemie der Elementarprozesse, Aufbau der Materie 24, 215, 1934; COD 1010299). Cells that old were often given in kX units, and so may be 0.2% too short. The relaxed volume is 0.2% larger. In the measured cell, the relaxed fractional coordinates put every atom within 0.03 Å of its measured place."], "notes_on_the_results": {"notes": ["Relaxed BPO₄: space group I-4, 6 atoms in the primitive cell, 10.40 Å³ per atom, 2.82 g/cm³", "Neighbours: B has 4 O at 1.45 Å. P has 4 O at 1.52 Å. O has 1 B at 1.45 Å and 1 P at 1.52 Å (B–O–P 133°).", "Formation energy: −2.555 eV per atom, from α-rhombohedral B (space group R-3m), black P (space group Cmce; measured enthalpies usually start from red P or else from white P, which lies higher) and O₂ molecules.", "Magnetism: no moments.", "r²SCAN had relaxed the crystal to 10.51 Å³ per atom.", "Band gap (r²SCAN0): 10.83 eV, indirect, from the zone-boundary point k = (0, 0, 1) to Γ. The least direct gap is 11.04 eV, at Γ. On this structure r²SCAN's gap is 8.41 eV, and its least direct gap is 8.59 eV. Here k is in the reciprocal axes of the conventional cell."]}, "run_times": {"this_calculation": ["r²SCAN single point, 4 runs (6 atoms): from 2 s (4×4×4 k-mesh) to 12 s (144 k-points, spin-polarised) on 4 vCPUs, summing to 22 s.", "r²SCAN relaxation (6 atoms, 144 k-points, 6 steps): 7 s on 4 vCPUs (AMD EPYC).", "r²SCAN0 relaxation (6 atoms, 4×4×4 k-mesh, 6 steps): 26 s on 16 vCPUs (AMD EPYC).", "r²SCAN single point with band energies, 2 runs (6 atoms, 144 k-points): 2 s (bands at 6 k-points) and 4 s (bands at 126 k-points) on 4 vCPUs (AMD EPYC).", "r²SCAN0 single point with band energies (6 atoms, 75 k-points, bands at 4 k-points): 18 s on 16 vCPUs (AMD EPYC).", "Together these used 14 vCPU-minutes."]}}